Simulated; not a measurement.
{"formula": "BaZrF6", "space_group": "Cmme", "property": "surface energy and band edges", "of": {"face": "(1 1 1)", "termination": "half a plane of F, with half a plane of F at 0.57 Å and F at 1.21 Å beneath it as cut"}, "method": {"name": "r²SCAN on a slab", "program": "dft"}, "notes": ["The cut isn't flat, but goes round some atoms.", "The cut breaks 13.8 Ba–F (2.67 to 2.93 Å) and 3.5 Zr–F (2.23 Å) bonds per nm², for the two new faces together.", "The slab is bare and stoichiometric. A learned potential (PET-OMat) chose its cut and starting positions, from which r²SCAN relaxed it.", "The remaining notes are on the crystal's structure and ground state.", "A real form can lie above another if it is made at high pressure or temperature. DFT can also misrank two forms, as r²SCAN puts rutile above anatase, and hcp Co above bcc.", "The gap of a halide in r²SCAN is typically 25 to 35% too narrow, by our tests."], "caution": "Some of these results are doubtful; see the notes after them.", "structure": {"cell": {"a": 7.626, "b": 11.514, "c": 5.464}, "sites": [["Ba", "4g", 0, 0.25, 0.4377], ["Zr", "4a", 0.25, 0, 0], ["F", "8m", 0, 0.0658, 0.1586], ["F", "16o", 0.1924, 0.1265, 0.7518]], "relaxed_in": "r²SCAN", "starting_structure": "a measured one from the Crystallography Open Database", "slab": {"atoms": 48, "thickness_A": 12.4, "surface_cell": {"a": 6.91, "b": 8.81, "gamma": 72.2}}}, "values": {"surface_energy_J_per_m2": null, "ionisation_energy_eV": null, "electron_affinity_eV": null}, "ground_state": {"method": "r²SCAN", "program": "dft", "energy_above_hull_meV_per_atom": 9, "magnetic_order": "none"}, "notes_on_the_results": {"notes": ["More than 3.5 Å below the face, neighbouring atoms move 0.6 Å against each other as the slab relaxes, so it may no longer be a piece of this crystal. So its figures are unreliable, and none is given as a value.", "The remaining notes are on the crystal's structure and ground state.", "The crystal lies 9 meV per atom above another structure of this formula, a measured one (COD 2106543) in space group P2_1/c."], "on_the_method": {"known_error": "None applies, since it gives no value."}}, "run_times": {"this_property": ["The learned potential PET-OMat, first guess at the structure, which DFT may not use (16 atoms): 8 s on 4 vCPUs (Intel Xeon).", "The learned potential PET-OMat, screening and relaxations of candidate slabs, 3 runs (at most 128 atoms): from 51 s (1 face) to 9.1 min (13 faces) on 16 vCPUs (AMD EPYC), summing to 12 min.", "r²SCAN relaxation in a fixed cell, 6 runs (cell with vacuum): from 31 s (48 atoms, 6 k-points, 9 steps) to 79 s (80 atoms, 6 k-points, 8 steps) on 16 vCPUs (Intel Xeon), summing to 4.7 min.", "r²SCAN single point, 8 runs (cell with vacuum): from 9 s (48 atoms, 4 k-points) to 50 s (96 atoms, 9 k-points) on 16 vCPUs, summing to 3.0 min.", "r²SCAN single point, 2 runs (cell with vacuum): 14 s (32 atoms, 6 k-points) and 39 s (64 atoms, 9 k-points) on 4 vCPUs (AMD EPYC).", "r²SCAN single point, 3 runs (16 atoms): from 8 s (54 k-points) to 16 s (48 k-points) on 4 vCPUs, summing to 36 s.", "r²SCAN single point with band energies, 3 runs (cell with vacuum): from 42 s (48 atoms, 12 k-points, bands at 29 k-points) to 3.2 min (80 atoms, 9 k-points, bands at 20 k-points) on 16 vCPUs, summing to 5.2 min.", "r²SCAN single point with band energies (16 atoms, 36 k-points, bands at 1 k-point): 12 s on 4 vCPUs (Intel Xeon).", "HSE06 single point with band energies (16 atoms, 36 k-points, bands at 3 k-points): 11 s on 16 vCPUs (AMD EPYC).", "HSE06 single point, 3 runs (cell with vacuum): from 44 s (32 atoms, 6 k-points) to 95 s (64 atoms, 4 k-points) on 16 vCPUs (Intel Xeon), summing to 3.9 min.", "r²SCAN relaxation in a fixed cell (64 atoms, 4 k-points, cell with vacuum, 5 steps): 3.1 min on 4 vCPUs (AMD EPYC 7R43).", "Together these used 8.1 vCPU-hours.", "These runs were for 4 cuts of its faces together."]}}